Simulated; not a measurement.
{"formula": "CsK3I4", "space_group": "P2/c", "property": "relaxed structure and formation energy", "method": {"name": "r²SCAN+rVV10", "program": "our DFT code"}, "notes": ["A learned potential took the relaxation's first steps, and DFT finished it. No distortion of lower symmetry was looked for, except any that an order of spins or orbitals brings, so the crystal may be unstable against one.", "The values with spin–orbit coupling rest on a further run, with no atom moved. All the others leave it out. In our tests on six compounds, our DFT code and VASP differed by 0.01 eV per atom on average in the coupling's effect on the formation energy.", "The hull is built from a list of measured and predicted phases of these elements, in the same method. Most of those were relaxed by a learned potential and then loosely by DFT, which in a few left the potential's cell as it was.", "A label such as K1 counts that element's sites, in the structure's order.", "The formation energy is relative to bcc Cs, bcc K and solid I₂.", "Our list of phases has no other structure of this formula, so none was compared.", "The gap of a halide in r²SCAN+rVV10 is typically 25 to 35% too narrow, by our tests.", "With spin–orbit coupling a gap in r²SCAN+rVV10 is usually too narrow, so it needn't be nearer the real one than the gap without."], "structure": {"cell": {"a": 8.817, "b": 10.18, "c": 8.781, "beta": 109.52}, "sites": [["Cs", "2e", 0, 0.1241, 0.25], ["K", "2e", 0, 0.6214, 0.25], ["K", "2f", 0.5, 0.3788, 0.25], ["K", "2f", 0.5, 0.873, 0.25], ["I", "4g", 0.2555, 0.3838, 0.5104], ["I", "4g", 0.2705, 0.1368, 0.9991]], "relaxed_in": "r²SCAN+rVV10", "before_relaxation": {"source": "a calculated one from the Alexandria database", "space_group": "P2/c", "cell": {"a": 9.011, "b": 10.388, "c": 8.971, "beta": 109.49}, "sites": [["Cs", "2e", 0, 0.1257, 0.25], ["K", "2e", 0, 0.6224, 0.25], ["K", "2f", 0.5, 0.3772, 0.25], ["K", "2f", 0.5, 0.8717, 0.25], ["I", "4g", 0.2547, 0.3849, 0.5104], ["I", "4g", 0.2687, 0.1354, 0.9982]]}}, "values": {"formation_energy_eV_per_atom": -1.699, "energy_above_hull_meV_per_atom": 21, "cohesive_energy_eV_per_atom": 2.87, "band_gap_eV": 4.48, "gap_is_direct": true, "least_direct_gap_eV": 4.48, "density_g_per_cm3": 3.39, "volume_Å3_per_atom": 46.43, "magnetic_order": "none", "formation_energy_with_spin_orbit_eV_per_atom": -1.685, "band_gap_with_spin_orbit_eV": 4.17, "least_direct_gap_with_spin_orbit_eV": 4.17, "dimensions_of_bonding": 3, "is_polar": false, "nearest_neighbours_Å": {"K–I": 3.44, "Cs–I": 3.72}, "neighbours": {"Cs": "6 I (2 at 3.72 and 4 at 3.75 Å) [CsI₆ octahedron, angles 88 to 95°]", "K1": "6 I (2 at 3.56, 2 at 3.57 and 2 at 3.61 Å) [KI₆ octahedron, angles 86 to 95°]", "K2": "6 I (2 at 3.45, 2 at 3.47 and 2 at 3.63 Å) [KI₆ octahedron, angles 87 to 94°]", "K3": "6 I (2 at 3.44, 2 at 3.59 and 2 at 3.63 Å) [KI₆ octahedron, angles 85 to 95°]", "I1": "5 K at 3.45 to 3.63 Å and 1 Cs at 3.72 Å", "I2": "4 K at 3.44 to 3.63 Å and 2 Cs at 3.75 Å"}, "lowest_mixture_of_other_formulas": [{"formula": "KI", "space_group": "Fm-3m", "share_of_atoms": 0.75, "formation_energy_eV_per_atom": -1.693, "structure_is_from": "the Materials Project"}, {"formula": "CsI", "space_group": "Pm-3m", "share_of_atoms": 0.25, "formation_energy_eV_per_atom": -1.802, "structure_is_from": "the Materials Project"}], "energy_above_that_mixture_meV_per_atom": 21}, "notes_on_the_results": {"notes": ["The relaxed crystal is itself among the listed phases, one from Alexandria.", "No moments survive from a start with parallel spins.", "The band gap is direct, at Γ."], "on_the_method": {"known_error": "On compounds with a large volume per atom in our tests, it missed measured formation enthalpies by 0.06 eV per atom and volumes by 1.7% on average. Its competing phases and elements may have used any of our builds. Put on one zero, their energies agreed within 0.13 meV per atom in nine of ten, but about one magnetic run in fifty ended in another state."}}, "run_times": {"relaxation_and_ground_state": ["The learned potential PET-MAD, first guess at the structure, which DFT may not use (16 atoms): 7 s on 4 vCPUs (AMD EPYC).", "Our DFT code, r²SCAN+rVV10 single point (16 atoms, 16 k-points, spin-polarised): 10 s on 16 vCPUs (Intel Xeon).", "Our DFT code, r²SCAN+rVV10 single point (16 atoms, 8 k-points): 15 s on 4 vCPUs (Intel Xeon).", "Our DFT code, r²SCAN+rVV10 relaxation, 2 runs (16 atoms): 12 s (16 k-points, 5 steps) and 23 s (60 k-points, 2 steps) on 16 vCPUs (Intel Xeon).", "Our DFT code, r²SCAN+rVV10 single point with band energies (16 atoms, 16 k-points, bands at 59 k-points): 85 s on 16 vCPUs (Intel Xeon).", "Our DFT code, r²SCAN+rVV10 single point with band energies (16 atoms, 16 k-points, bands at 5 k-points): 18 s on 4 vCPUs (Intel Xeon).", "Our DFT code, r²SCAN+rVV10+SOC single point with band energies, 2 runs (16 atoms, 8 k-points): 23 s (bands at 11 k-points) and 27 s (with a search for the band edges over many further k-points) on 16 vCPUs (Intel Xeon).", "Together these used 51 vCPU-minutes."]}}